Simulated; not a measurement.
{"formula": "Ca2Zn5Sn", "space_group": "Cmcm", "property": "optical response and colour of a metal", "method": {"name": "r²SCAN", "program": "dft", "known_error": "In our tests on 21 metals, its reflectance near 633 nm missed the measured one by 4 percentage points in the median, but by 19 to 28 in copper, TiN and AuAl₂, and in an earlier test by 38 in VN."}, "notes": ["The spectrum is that of independent particles, without local fields or spin–orbit coupling. The free electrons' damping isn't calculated, but taken as 0.1 eV. The transitions between bands are smeared by 0.1 eV, and their lifetimes, which would smooth peaks and dips, are left out.", "A reflectance is a flat surface's at normal incidence, and the colour is that of its mirror reflection in daylight. They and ε are means over polarisations. The film is free-standing and has that mean ε, and the sunlight is AM1.5G. The sphere is far smaller than the wavelength, and a value for a range is a mean over photon energy. The dip is the lowest clear local minimum from 390 to 750 nm, and its place is only rough.", "The lowest plasmon is taken as the first energy at which ε₁ rises through zero with an ε₂ under 2, or under 5 if that zero is sharp. The strongest peak of energy loss can lie far higher. Over 8 eV ε₁ often grazes zero, so the plasmon can be many eV wide, and another zero could have counted. Its energy hasn't been tested against measurement."], "structure": {"cell": {"a": 4.428, "b": 16.179, "c": 9.122}, "sites": [["Ca", "4a", 0, 0, 0], ["Ca", "4c", 0, 0.2011, 0.25], ["Zn", "4c", 0, 0.3916, 0.25], ["Zn", "8f", 0, 0.1858, 0.6116], ["Zn", "8f", 0, 0.3429, 0.5133], ["Sn", "4c", 0, 0.5567, 0.25]], "relaxed_in": "r²SCAN", "starting_structure": "a calculated one, made by putting other elements into a structure from the Materials Project or the Crystallography Open Database and relaxing it with the learned potential PET-OMat"}, "values": {"unscreened_plasma_energy_of_free_electrons_eV": 3.89, "least_unscreened_plasma_energy_over_polarisations_eV": 3.38, "polarisation_of_plasmon_and_onset": "along c", "lowest_plasmon_eV": 12.1, "interband_onset_eV": null, "reflectance_percent": {"450 nm": 53, "550 nm": 59, "633 nm": 57, "650 nm": 58}, "permittivity_at_633_nm": {"ε1": -3.5, "ε2": 16}, "dip_in_reflectance": {"wavelength_nm": 440, "reflectance_percent": 52}, "interband_ε2": {"0.5 eV": 74, "0.75 eV": 57, "1 eV": 44, "1.25 eV": 27, "1.5 eV": 19, "2 eV": 16, "3 eV": 12, "5 eV": 5.2}, "plasmonic_quality_−ε1/ε2_at_633_nm": 0.22, "colour_CIELAB": {"L*": 81, "a*": -2, "b*": 3, "C*": 4}, "sunlight_absorbed_by_an_opaque_piece_percent": 36, "daylight_through_a_10_nm_film_percent": 25, "width_of_hyperbolic_range_eV": 0.0, "absorption_of_a_small_sphere_in_water_um2_per_um3": {"400 to 700 nm": 19, "700 to 1350 nm": 5.3}, "mean_interband_ε2_from_800_to_2500_nm": 42}, "ground_state": {"method": "r²SCAN", "program": "dft", "energy_above_hull_meV_per_atom": 41, "magnetic_order": "none"}, "notes_on_the_results": {"notes": ["The free electrons' plasma energy is 3.89 eV (4.1 along a, 3.4 along b and 4.2 along c). The plasmon is given for light polarised along c, where the crystal conducts best. That polarisation's ε₁ first rises through zero at 2.74 eV, but with an ε₂ of 9.3 that is too damped to count as a plasmon. The lowest zero that is sharp, or has little loss, is the plasmon at 12.10 eV.", "For light polarised along c, the ε₂ of the transitions between bands is already over 1 at 0.3 eV, the lowest energy that is looked at, so no onset is given. A clear window, in which it stays under 1 just above the plasmon, is looked for only where the plasmon lies under 5 eV.", "At 633 nm, by axis, ε is −0.69 + 20i along a, −0.13 + 17i along b and −9.8 + 12i along c. Depending on the polarisation, it reflects 54% along a, 51% along b and 66% along c, a contrast of 15 points.", "The absorption of a small sphere of it in water has no strong, clear peak between 0.5 and 5 eV, but rises to 102 μm² per μm³ by 5 eV. The sphere's plasmon needs ε₁ near −3.5 and a small ε₂.", "From 2.75 eV to 3.07 eV, ε₁ is negative for one polarisation and positive for another, and that is the widest of several such stretches. But to count as hyperbolic it has to be larger in size than ε₂ in both, and no such range is 0.05 eV wide. Within that stretch it comes nearest at 2.88 eV, where ε is −4.1 + 11i along a, −7.6 + 11i along b and 2.1 + 11i along c."]}, "run_times": {"this_property": ["r²SCAN single point with independent-particle optics (16 atoms, 240 k-points, 120-point k-mesh for the optics, 210 bands, k·p interpolation between the k-points): 72 s on 16 vCPUs (AMD EPYC)."]}}